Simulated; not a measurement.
{"reaction": "AuMe(NCMe) → AuMe + MeCN", "what": "Loss of NCMe from (acetonitrile)(methyl)gold as a neutral molecule, in the gas", "ligands": {"Me": "methyl", "NCMe": "acetonitrile"}, "about": "Each species is calculated as one uncharged molecule in vacuum, in its lowest form found, whatever its form in a real solid, liquid or vapour. Molecules are chosen to fill series, and some have never been made.", "series": ["Loss of L from AuMeL as a neutral molecule, in the gas"], "method": {"program": "The DFT code, in Gaussian basis sets, with all electrons and scalar relativity (X2C).", "structures": "Shapes, conformers and spins were searched with the learned potential OrbMol-v2. The lowest few of each spin were then relaxed in PBE0-D3(BJ), which also gave the harmonic vibrations. That used x2c-TZVPPall on C and H, and the energies' basis on other atoms.", "energies": "Single points on those structures, each with a search for lower electronic states, in x2c-TZVPPall (quadruple zeta from K on) with added diffuse functions, and with no counterpoise correction. Open shells are unrestricted, and so is a singlet where that lowers it. Each species has the spin that is lowest in ωB97M-V, which is the main method. ωB97M(2) is a double hybrid. Its second-order term can fail badly for a partly filled d shell, above all in the first row.", "CCSD(T)": "On restricted Hartree–Fock orbitals, in x2c-TZVPPall, plus MP2's change on going to x2c-QZVPPall with added diffuse functions. Hf to Hg instead have cc-pwCVTZ-PP and cc-pwCVQZ-PP, with core potentials. The valence is correlated, with any shells just under it, and the rest is frozen. It isn't extrapolated to a complete basis.", "thermal_terms": "An ideal gas at 1 bar, of rigid rotors with PBE0-D3(BJ)'s unscaled harmonic vibrations. The entropy of modes under about 100 cm⁻¹ is damped by Grimme's formula. Only one conformer counts, so entropies and free energies of floppy molecules are rough. All the methods share these terms, and the spin–orbit shift.", "charges_and_bond_orders": "Intrinsic charges and spin populations come from the DFT code's own form of intrinsic atomic orbitals, and bond orders are Wiberg–Mayer indices in similar orbitals.", "spin_orbit_coupling": "Its shift is that of self-consistent two-component PBE0, in a triple-zeta basis with spin–orbit core potentials on heavy atoms. A light degenerate radical has its first-order lowering instead, and a free F, Cl or Br atom has its hydride's shift plus that lowering (an atom's from the DFT code's built-in PBE atom)."}, "check_against_measurements": "On 25 measured binding enthalpies of neutral ligands (mostly CO on transition metals, and amines and ethers on group 13), ωB97M-V is off by a mean of 13 kJ/mol (12%), and misses the marks that were set beforehand. Its changes between like molecules are 52% off, and 23 of the 27 clear ones have the right sign. The other methods' mean errors are PBE0-D3(BJ) 14% (a miss), r²SCAN-D4 17% (a miss), ωB97M(2) 27% (a miss), CCSD(T) 9.9% on 18. CCSD(T)'s leaves out 2 cases with a free Cu atom or opposed spins, withheld by a rule made after this check showed that such values can be far off.", "check_of_the_search": "Of 139 random reactions that were searched again, with 2.5 times the effort and other random starts, 0 of 263 species and 2 of 32 saddles came out over 4 kJ/mol lower. The largest fall in a barrier was 41 kJ/mol (13%). The reaction enthalpies moved by a mean of 0.1 kJ/mol (0.04%). That leaves out 1 whose repeat hadn't ended.", "products_less_reactants": {"enthalpy_at_298_K_kJ_per_mol": {"ωB97M-V": 105.8, "PBE0-D3(BJ)": 110.5, "r²SCAN-D4": 113.8, "ωB97M(2)": 113.0, "CCSD(T)": 101.1}, "agreement": "The 5 values agree on its sign. They span 13 kJ/mol, or 12% of ωB97M-V's.", "its_parts_kJ_per_mol": {"ωB97M-V electronic energy": 108.1, "spin–orbit shift": 3.0, "PBE0-D3(BJ) zero-point energy": -4.6, "heating to 298 K": -0.7}, "PBE0-D3(BJ)_entropy_at_298_K_J_per_mol_K": 134, "ωB97M-V_Gibbs_energy_at_1_bar_kJ_per_mol": {"298 K": 66, "500 K": 36, "700 K": 7}, "D3(BJ)_dispersion's_part_of_PBE0's_value_kJ_per_mol": 5.1}, "the_broken_bond_in_PBE0-D3(BJ)": {"ligand": "NCMe", "distances_Å": {"Au–N": 2.035}, "bond_order": 0.33, "relaxed_force_constant_N_per_m": 152, "ligand's_intrinsic_charge_e": 0.09, "ligand's_Bader_charge_e": 0.07, "electronic_energy_to_part_the_unrelaxed_fragments_kJ_per_mol": 116, "their_relaxation_afterwards_kJ_per_mol": {"the rest": -3, "the ligand": 0}}, "ceilings_on_the_rate": {"method": "A rough ceiling, as no path was searched: the equilibrium constant, times the rate at which the two products would rejoin if every collision of hard spheres 5 Å across did so, and at most kT/h. A barrier to rejoining, a change of spin or the need to line up makes the real rate lower, perhaps by powers of ten. It's the forward rate alone, in the high-pressure limit, so a small molecule at a reactor's pressure can be far slower, and a surface far faster. The rates aren't checked against measurements, and an error of 10 kJ/mol changes one 8-fold at 300 °C. The methods share their entropies, whose error can be tenfold too, and isn't in the spread.", "200 °C": {"log10_of_the_rate_per_s": {"ωB97M-V": 5.4, "PBE0-D3(BJ)": 4.9, "r²SCAN-D4": 4.5, "ωB97M(2)": 4.6, "CCSD(T)": 5.9}, "spread_across_methods_in_powers_of_ten": 1.4, "in_ωB97M-V": {"set_by": "the products' parting", "ΔH_kJ_per_mol": 103, "log10_of_the_prefactor_of_exp(−ΔH/RT)_per_s": 16.8}}, "300 °C": {"log10_of_the_rate_per_s": {"ωB97M-V": 7.4, "PBE0-D3(BJ)": 7.0, "r²SCAN-D4": 6.7, "ωB97M(2)": 6.8, "CCSD(T)": 7.9}, "spread_across_methods_in_powers_of_ten": 1.2, "in_ωB97M-V": {"set_by": "the products' parting", "ΔH_kJ_per_mol": 102, "log10_of_the_prefactor_of_exp(−ΔH/RT)_per_s": 16.7}}, "400 °C": {"log10_of_the_rate_per_s": {"ωB97M-V": 8.9, "PBE0-D3(BJ)": 8.5, "r²SCAN-D4": 8.2, "ωB97M(2)": 8.3, "CCSD(T)": 9.2}, "spread_across_methods_in_powers_of_ten": 1.0, "in_ωB97M-V": {"set_by": "the products' parting", "ΔH_kJ_per_mol": 100, "log10_of_the_prefactor_of_exp(−ΔH/RT)_per_s": 16.6}}}, "species": [{"species": "AuMe(NCMe)", "name": "(acetonitrile)(methyl)gold", "formula": "C3H6AuN", "spin": "singlet", "starts_relaxed": {"by the learned potential": 48, "by DFT, until clearly higher": 1}, "in_PBE0-D3(BJ)": {"bonds_to_the_centre": [{"ligand": "Me", "count": 1, "distances_Å": {"Au–C": 2.013}, "bond_order": 0.8, "relaxed_force_constant_N_per_m": 277, "ligand's_intrinsic_charge_e": -0.4}, {"ligand": "NCMe", "count": 1, "distances_Å": {"Au–N": 2.035}, "bond_order": 0.33, "relaxed_force_constant_N_per_m": 152, "ligand's_intrinsic_charge_e": 0.09}], "angles_degrees": {"C–Au–N": [180]}, "centre's_charge_e": {"intrinsic": 0.31, "Bader": 0.16}, "dipole_moment_D": 7.89, "highest_filled_level_eV": -6.25, "orbital_gap_eV": 5.53, "zero_point_energy_kJ_per_mol": 217.5, "entropy_at_298_K_J_per_mol_K": 366, "strongest_harmonic_infrared_bands_[cm⁻¹,km/mol]": [[591, 8], [780, 37], [1459, 25], [3029, 47], [3106, 31]], "atoms_Å": "Au 0.000 0.000 0.000; C -1.483 1.299 -0.405; H -1.401 2.194 0.217; H -1.451 1.611 -1.453; H -2.460 0.845 -0.218; C 3.426 -2.971 0.906; C 2.353 -2.046 0.626; N 1.502 -1.312 0.404; H 3.547 -3.082 1.984; H 4.357 -2.598 0.479; H 3.199 -3.944 0.470"}}, {"species": "AuMe", "name": "methylgold", "formula": "CH3Au", "spin": "singlet", "spins_tried": ["singlet", "triplet"], "starts_relaxed": {"by the learned potential": 22, "by DFT, until clearly higher": 10}, "in_PBE0-D3(BJ)": {"bonds_to_the_centre": [{"ligand": "Me", "count": 1, "distances_Å": {"Au–C": 2.001}, "bond_order": 1.03, "relaxed_force_constant_N_per_m": 252, "ligand's_intrinsic_charge_e": -0.14}], "centre's_charge_e": {"intrinsic": 0.14, "Bader": -0.01}, "dipole_moment_D": 0.39, "highest_filled_level_eV": -7.04, "orbital_gap_eV": 4.98, "zero_point_energy_kJ_per_mol": 93.6, "entropy_at_298_K_J_per_mol_K": 258, "strongest_harmonic_infrared_bands_[cm⁻¹,km/mol]": [[801, 59], [1202, 40], [1441, 2], [3059, 10], [3169, 2]], "atoms_Å": "Au 0.000 0.000 0.000; C -0.574 1.166 -1.521; H -1.550 1.582 -1.271; H -0.629 0.545 -2.413; H 0.170 1.953 -1.635"}}, {"species": "MeCN", "name": "acetonitrile", "formula": "C2H3N", "smiles": "CC#N", "spin": "singlet"}], "run_times": ["search over shapes, conformers and spins, with the learned potential OrbMol-v2, 3 runs (5 to 11 atoms): 12 to 58 s each on 4 vCPUs (AMD EPYC).", "PBE0-D3(BJ) relaxations and vibrations, in the DFT code, 3 runs (5 to 11 atoms): 22 to 449 s each on 4 vCPUs (AMD EPYC).", "single points in four functionals, with PBE0's charges and bond orders, in the DFT code, 3 runs (5 to 11 atoms): 14 to 108 s each on 4 vCPUs (AMD EPYC).", "PBE0 single points without and with spin–orbit coupling, in the DFT code, 3 runs (5 to 11 atoms): 4 to 10 s each on 4 vCPUs (AMD EPYC).", "CCSD(T) in a triple-zeta basis, and MP2 in a quadruple-zeta one, in the DFT code (11 atoms): 144 s on 16 vCPUs (Intel Xeon).", "CCSD(T) in a triple-zeta basis, and MP2 in a quadruple-zeta one, in the DFT code (5 atoms): 19 s on 8 vCPUs (AMD EPYC).", "CCSD(T) in a triple-zeta basis, and MP2 in a quadruple-zeta one, in the DFT code (6 atoms): 6 s on 4 vCPUs (AMD EPYC).", "PBE0-D3(BJ) single points of the two unrelaxed fragments, in the DFT code (5 atoms): 9 s on 4 vCPUs (AMD EPYC)."]}